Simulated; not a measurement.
{"formula": "Sc6RuGe2", "space_group": "P-62m", "property": "orbital make-up of the electronic states", "method": {"name": "r²SCAN, with Löwdin's projections of the states", "program": "our DFT code", "known_error": "In our tests on 61 crystals, our DFT code and VASP agreed within 0.05 eV on a centre and 1 point on a share nine times in ten, but another choice of orbitals often changes a share by 10 to 60% of itself, and typically moves a centre by 0.1 eV, or by 0.3 for an early metal's d and 0.7 for a metal's p."}, "notes": ["Our DFT code projects the states on free atoms' orbitals, made orthogonal by Löwdin's method, and our own script averages over energy, so counts and shares are approximate.", "A shell's centre is the mean energy of the middle 80% of its filled states, over all its element's atoms, and its marks are the means around their 10% and 90% points. Its count includes its share of the bonds, so a formally empty shell has one too.", "Energies are from the Fermi level, and states are counted down to −12 eV, or −17 for Sc 3d, Ge 4s and Ge 4p. A shell may have gaps between its marks, so its centre is a mean and needn't be a level. Weight in a distant band can pull a mark far out, and the centre too.", "Densities of states are of both spins, and are converged to about 5%, except beside narrow peaks and in dips. Those at the Fermi level are averaged over about 0.1 eV, so beside a steep edge they take in its tail.", "The rest of the states lies in shells that aren't named, such as most elements' outer s, or in no orbital, as between the atoms. Most metals' empty p shells aren't projected on, so their neighbours' counts and shares take in part of that weight.", "The d shell of Sc is wide enough to take in part of the neighbours' states, so its weight in the filled states and at the Fermi level can be too high."], "caution": "The crystal's structure or ground state is in some doubt; see the notes after the results.", "values": {"filled_shells": {"Sc 3d": {"electrons_per_atom": 1.8, "centre_eV": -1.74, "lower_mark_eV": -4.1, "upper_mark_eV": -0.3}, "Ru 4d": {"electrons_per_atom": 7.5, "centre_eV": -2.43, "lower_mark_eV": -3.2, "upper_mark_eV": -1.9}, "Ge 4s": {"electrons_per_atom": 1.5, "centre_eV": -8.69, "lower_mark_eV": -9.3, "upper_mark_eV": -6.5}, "Ge 4p": {"electrons_per_atom": 3.5, "centre_eV": -2.45, "lower_mark_eV": -4.0, "upper_mark_eV": -1.0}}, "states_at_the_fermi_level_per_eV_per_atom": 0.53, "mean_states_per_eV_per_atom_in_ranges_from_the_fermi_level": {"−1.5 to 0 eV": 0.53, "−0.3 to 0 eV": 0.45, "0 to 0.3 eV": 0.79, "0 to 1.5 eV": 1.0}, "shares_at_the_fermi_level_percent": {"Sc 3d": 82, "Ge 4p": 4, "Ru 4d": 3, "the rest": 11}, "states_at_the_fermi_level_per_eV_per_atom_of_its_element": {"Sc 3d": 0.65, "Ru 4d": 0.15, "Ge 4s": 0.008, "Ge 4p": 0.087}}, "structure": {"cell": {"a": 7.274, "c": 4.014}, "sites": [["Sc", "3f", 0.4108, 0, 0], ["Sc", "3g", 0.753, 0, 0.5], ["Ru", "1a", 0, 0, 0], ["Ge", "2d", "1/3", "2/3", 0.5]], "relaxed_in": "r²SCAN", "starting_structure": "a calculated one from the Alexandria database"}, "ground_state": {"method": "r²SCAN", "program": "our DFT code", "energy_above_hull_meV_per_atom": 38, "magnetic_order": "ferromagnetic", "kind_of_order_is_decided_in_this_method": false}, "notes_on_the_results": {"notes": ["Within 1.5 eV of the Fermi level the density of states, per eV and atom and averaged over about 0.1 eV, is highest (1.42) at +0.70 eV. It stays above half of that from +0.12 to +1.18 eV. Within 1.5 eV of the Fermi level it is lowest (0.22) at −1.25 eV.", "The remaining notes are on the crystal's structure and ground state.", "The magnetic order is undecided, since the lowest states are too close to rank with confidence. DFT often gives a metal weak moments that the real one lacks, so this one's may not be real."]}, "run_times": {"this_property": ["Our DFT code, r²SCAN single point with density of states (9 atoms, 324 k-points, 1,936-point k-mesh for the density of states, spin-polarised): 54 s on 16 vCPUs (AMD EPYC)."]}}